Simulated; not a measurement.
{"formula": "Ta2Ru6B", "space_group": "Fm-3m", "property": "electric field gradients and quadrupole couplings", "method": {"name": "r²SCAN", "program": "dft", "known_error": "In our tests on 74 crystals, 83 quadrupole couplings of various elements lay typically 10% from the measured ones, and within 25% four times in five, though small ones can be far off."}, "notes": ["The gradients are for atoms at rest. Vzz is the tensor's principal value of largest size. A coupling is the size of eQVzz/h, for the isotope's tabulated quadrupole moment Q (Stone, IAEA, INDC(NDS)-0833, 2021).", "Spin–orbit coupling is left out, which can move the gradients at and beside Ta. In our tests it moved some heavy elements' by next to nothing, and Bi's in Bi₂Se₃ by over half."], "structure": {"cell": {"a": 7.897}, "sites": [["Ta", "8c", 0.25, 0.25, 0.25], ["Ru", "24e", 0.2595, 0, 0], ["B", "4a", 0, 0, 0]], "relaxed_in": "r²SCAN", "starting_structure": "a calculated one from the Open Quantum Materials Database"}, "values": {"sites": {"Ta": {"Vzz_1e21_V_per_m2": 0.0}, "Ru": {"Vzz_1e21_V_per_m2": -6.53, "asymmetry": 0.0, "Vzz_axis": "along ⟨100⟩ (towards a neighbouring B)", "isotope": "101Ru", "quadrupole_coupling_size_MHz": 72.6, "highest_NQR_line_MHz": 21.8}, "B": {"Vzz_1e21_V_per_m2": 0.0}}}, "ground_state": {"method": "r²SCAN", "program": "dft", "energy_above_hull_meV_per_atom": 13, "magnetic_order": "none"}, "notes_on_the_results": {"notes": ["Among the atoms of Ru, Vzz lies along 3 different directions.", "By Löwdin's projections, Ru's d orbitals hold 7.26 electrons, and dxy + dx²−y² − (dxz + dyz)/2 − dz² is +0.04, with z along the axis of Vzz. These counts move charge from anions to cations, so they compare only between sites with like neighbours, and to about 0.03 electron. A positive imbalance makes Vzz more positive, but uneven p orbitals, which aren't counted, often outweigh it."]}, "run_times": {"this_property": ["r²SCAN single point with electric field gradients, 2 runs (9 atoms): 12 s (12×12×12 k-mesh) and 18 s (15×15×15 k-mesh) on 4 vCPUs (AMD EPYC).", "r²SCAN single point (9 atoms, 9×9×9 k-mesh): 6 s on 4 vCPUs (AMD EPYC).", "Together these used 2.4 vCPU-minutes."]}}